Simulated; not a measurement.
{"formula": "Y3Co2Pt", "space_group": "P4/mmm", "property": "magnetic ground state among collinear orders", "method": {"name": "r²SCAN", "program": "dft", "known_error": "On metals of V to Ni other than oxides and halides in our tests, it told rightly whether a magnet has a net moment or is an antiferromagnet in 82 of 96, made strong magnets' net moments 14% too large on average, and gave moments to 13 of 22 that have no magnetic order. Its competing phases and elements may have used any of our builds. Put on one zero, their energies agreed within 0.13 meV per atom in nine of ten, but about one magnetic run in fifty ended in another state."}, "notes": ["The moments are spins alone, and a site's is that within a sphere whose radius is about 0.4 of its atom's shortest bond.", "A label such as Y1 counts that element's sites, in the structure's order.", "The values with spin–orbit coupling rest on a further run, with no atom moved and the spins started along c. All the others leave it out.", "The polarisation is averaged over about 0.1 eV.", "Moments that are too large can reverse the polarisation's sign, as they do in iron.", "r²SCAN puts the magnetic metals Cr, Fe and Co too low in energy beside many of their compounds, so one that has been made can seem unstable, most of all where that element is among its competing phases.", "In our tests r²SCAN made most magnetic metals' net moments too large, a few by over half. A weak moment can be several times too large, and even a large one may not be real."], "caution": "Some of these results are doubtful; see the notes after them.", "structure": {"cell": {"a": 3.436, "c": 10.193}, "sites": [["Y", "1a", 0, 0, 0], ["Y", "2g", 0, 0, 0.3289], ["Pt", "1d", 0.5, 0.5, 0.5], ["Co", "2h", 0.5, 0.5, 0.1686]], "relaxed_in": "r²SCAN", "starting_structure": "a guess, made by putting other elements into a known structure and scaling its cell"}, "values": {"magnetic_order": "ferromagnetic", "kind_of_order_is_decided_in_this_method": true, "net_moment_μB_per_formula_unit": 1.13, "magnetisation_T": 0.11, "site_moments_μB": {"Y1": -0.3, "Y2": -0.18, "Co": 1.44}, "spin_polarisation_at_fermi_level_percent": 39, "with_spin_orbit": {"sizes_of_spin_moments_μB": {"Y": {"from": 0.18, "to": 0.3}, "Co": 1.45}, "net_spin_moment_μB_per_formula_unit": 1.13}, "without_it_on_the_same_k_points": {"sizes_of_spin_moments_μB": {"Y": {"from": 0.17, "to": 0.3}, "Co": 1.45}, "net_spin_moment_μB_per_formula_unit": 1.17}, "list_of_orders": [{"order": "parallel spins", "energy_meV_per_magnetic_atom": 0}, {"order": "spins opposed in none of the Co–Co pairs at 3.44 Å, none at 4.86 Å and all at 6.74 Å", "energy_meV_per_magnetic_atom": 42}, {"order": "spins opposed in 1/5 of the Co–Co pairs at 3.44 Å, half at 4.86 Å and none at 6.74 Å", "energy_meV_per_magnetic_atom": 53}, {"order": "spins opposed in 2/5 of the Co–Co pairs at 3.44 Å, 3/4 at 4.86 Å and none at 6.74 Å", "energy_meV_per_magnetic_atom": 56}, {"order": "spins opposed in all of the Co–Co pairs at 3.44 Å, none at 4.86 Å and none at 6.74 Å", "energy_meV_per_magnetic_atom": 250}]}, "ground_state": {"method": "r²SCAN", "program": "dft", "energy_above_hull_meV_per_atom": 56}, "notes_on_the_results": {"notes": ["By their coarse meshes of k-points, the list's energies can be several meV off.", "The opposed moments on Y are too small to count in the order's name, and over 0.5 μB they would make it ferrimagnetic.", "This is the lowest state found from 15 collinear starts. The list's distances and energies, per Co, are from rougher runs with fewer k-points, on the structure relaxed from parallel spins. With the two compared states relaxed and with the full k-points, the best other state lies 40 meV per Co higher. The list leaves out further states, from +58 up."]}}